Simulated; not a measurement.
{"formula": "CsCr(NH3)6(ClO4)2Cl2", "space_group": "R-3", "property": "band gap and magnetic moments under pressure", "method": {"name": "r²SCAN+U+rVV10 (U = 1 eV on Cr), from cells of slightly less and more volume with the shape and atoms relaxed, at 0 K", "program": "dft", "known_error": "In our tests of r²SCAN on nine mostly stiff crystals without moments, the gap's dE/d ln V was on average 1.0 eV from the measured one and its dE/dP 7 meV per GPa, though a soft crystal's error per GPa can be many times that, and those tests say nothing of a magnet's slopes."}, "notes": ["Its molecules, chains or layers are only weakly bound to one another, so the modulus, and any slope per GPa, is rough.", "The remaining notes are on the crystal's structure and ground state.", "In our tests on oxides, the gap in r²SCAN with a U missed measured ones by 0.5 eV on average, and was about as often too wide as too narrow.", "r²SCAN+U+rVV10 can choose the wrong magnetic order, or give one to a crystal that really has none."], "caution": "The crystal's structure or ground state is in some doubt; see the notes after the results.", "structure": {"cell": {"a": 7.237, "c": 27.103}, "sites": [["Cs", "3a", 0, 0, 0], ["Cr", "3b", 0, 0, 0.5], ["O", "6c", 0, 0, 0.3648], ["O", "18f", 0.0693, 0.2134, 0.7067], ["N", "18f", 0.0661, 0.5765, 0.1227], ["H", "18f", 0.0369, 0.3257, 0.551], ["H", "18f", 0.0707, 0.5325, 0.8597], ["H", "18f", 0.0687, 0.5134, 0.0893], ["Cl", "6c", 0, 0, 0.1297], ["Cl", "6c", 0, 0, 0.3112]], "relaxed_in": "r²SCAN+U+rVV10 (U = 1 eV on Cr)", "starting_structure": "a measured one from the Crystallography Open Database"}, "values": {"gap_slope_with_pressure_meV_per_GPa": 95.6, "gap_slope_with_log_volume_eV": -2.09, "least_direct_gap_slope_with_log_volume_eV": -2.1, "log_moment_slope_with_log_volume": 0.03, "hydrostatic_bulk_modulus_GPa": 21.9}, "ground_state": {"method": "r²SCAN+U+rVV10", "program": "dft", "energy_above_hull_meV_per_atom": 406, "band_gap_eV": 4.84, "magnetic_order": "ferromagnetic", "kind_of_order_is_decided_in_this_method": false}, "notes_on_the_results": {"notes": ["With 2% less and more volume (steps of 0.02 in ln V), and the shape and atoms relaxed, in the same magnetic order, the pressure changes by +0.46 and −0.41 GPa, which is a bulk modulus of 21.9 GPa. Each 1% of volume changes a by 0.42% and c by 0.17%.", "The r²SCAN+U+rVV10 gap changes by +40 meV when squeezed and by −44 meV when stretched, so dE/d ln V is −2.09 eV and dE/dP is 95.6 meV per GPa.", "The gap stays direct, so the least direct gap has nearly the same slope.", "The integral of the spin density's size, which is 0.09 μB per atom, changes by −0.06% when squeezed and by +0.06% when stretched, so d ln m/d ln V is 0.03. The net moment doesn't change.", "The remaining notes are on the crystal's structure and ground state.", "The magnetic order is undecided, since the lowest states are too close to rank with confidence. The spins lie 7.2 Å or more apart and hardly couple, so they would be paramagnetic at all but the lowest temperatures."]}, "run_times": {"this_property": ["r²SCAN+U+rVV10 relaxation in a fixed cell, 5 runs (38 atoms, 100 k-points, spin-polarised): from 12 s (2 steps) to 52 s (5 steps) on 16 vCPUs, summing to 2.6 min.", "r²SCAN+U+rVV10 single point with band energies, 3 runs (38 atoms, 100 k-points, bands at 16 k-points, spin-polarised): 10 to 26 s each on 16 vCPUs, summing to 47 s.", "Together these used 54 vCPU-minutes."]}}